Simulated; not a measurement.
{"formula": "InSe", "space_group": "C2/m", "property": "point defect", "of": {"defect": "S on Se's site"}, "method": {"name": "HSE06 supercell at one k-point, with the atoms held where r²SCAN+rVV10 left them after a search in PBEsol, and corrected for its size", "program": "VASP 6.6.1, with our DFT code for the band gap and the permittivities, and pydefect 0.10.1 for the correction", "known_error": "This sort of defect wasn't checked systematically, but donors' levels deeper than 0.1 eV were 0.3 eV from measured ones on average, and anion vacancies' 0.5 eV."}, "notes": ["Charges from +2 to −2 were calculated, in a supercell of 48 atoms whose images lie 11.1 Å apart. There, at one mean-value k-point, away from Γ, VASP relaxed 14 defect structures with PBEsol, and then, with r²SCAN+rVV10, the best at each charge that the defect held. A relaxation stops, often at its first step in the second functional, once it is predicted to gain under 4 meV more in the first or 8 meV in the second, and that gain is counted. One that runs out of steps may have up to 50 meV left. The size correction (after Kumagai and Oba) uses a static permittivity of 11 to 20 by axis.", "VASP then ran HSE06 on one of the defect's structures and on the perfect cell, with the atoms held. Those are the states that were stable in r²SCAN or might become so, and the hybrid hasn't tested any other charge. The valence-band top is the perfect cell's highest level, moved by r²SCAN's step from its k-point to the true top, and the gap of 1.6 eV is HSE06's by our DFT code.", "An electron that might trap itself beside it wasn't sought. Only the nearest neighbours are listed, so longer bonds may be left out.", "The remaining notes are on the crystal's structure and ground state.", "The gap in r²SCAN+rVV10 is typically 20 to 30% too narrow, by our tests."], "caution": "The crystal's structure or ground state is in some doubt; see the notes after the results.", "structure": {"cell": {"a": 11.752, "b": 4.106, "c": 4.711, "beta": 110.35}, "sites": [["In", "4i", 0.1131, 0, 0.4644], ["Se", "4i", 0.3424, 0, 0.8506]], "relaxed_in": "r²SCAN+rVV10", "starting_structure": "a calculated one from the Materials Project"}, "values": {"host_band_gap_eV": 1.58, "stable_charges": [0], "transition_levels": []}, "ground_state": {"method": "r²SCAN+rVV10", "program": "our DFT code", "energy_above_hull_meV_per_atom": 14, "magnetic_order": "none"}, "notes_on_the_results": {"notes": ["The defect is neutral at every Fermi level, with no level found in the gap. No positive state was found to be stable in the gap. No negative state was found to be stable in the gap.", "Counting from the valence-band top, the study from r²SCAN+rVV10's energies, in the same gap, has no level in the gap.", "At a charge of 0, it has 3 In at 2.58 Å, where Se had 3 In at 2.68 Å.", "The remaining notes are on the crystal's structure and ground state.", "The crystal lies 14 meV per atom above another structure of this formula, one from the Materials Project in space group R3m."]}, "run_times": {"this_property": ["Our DFT code, r²SCAN single point, 2 runs (4 atoms): 6 s (100 k-points) and 10 s (360 k-points) on 4 vCPUs (AMD EPYC).", "Our DFT code, r²SCAN single point with band energies, 5 runs (4 atoms): from 6 s (100 k-points, bands at 11 k-points) to 10 s (100 k-points, bands at 156 k-points) on 4 vCPUs (AMD EPYC), summing to 38 s.", "Our DFT code, HSE06 single point with band energies (4 atoms, 147 k-points, bands at 8 k-points): 80 s on 16 vCPUs (AMD EPYC).", "Our DFT code, r²SCAN DFPT Γ-point phonons, permittivity and Born charges with their ground state (4 atoms, 147 k-points, 784-point k-mesh for the density and further k-points of its own for the field's response): 34 s on 16 vCPUs (AMD EPYC).", "pydefect, finite-size charge corrections, 17 runs: 2 to 3 s each on 4 vCPUs (AMD EPYC), summing to 38 s.", "Its runs, timed or not, include those on the perfect crystal, and the semilocal search for the defect's structures."]}}